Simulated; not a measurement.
{"formula": "Rb2YbMgSb2", "space_group": "P-4m2", "property": "Bader charges", "method": {"name": "r²SCAN+rVV10, with Bader's analysis of the density", "program": "our DFT code", "known_error": "In our tests on over 100 crystals, our DFT code's and VASP's mean charges of an element differed by 0.01 e in the median, and by about 0.3 e at most, in perchlorates, where our DFT code's match a calculation with all the electrons."}, "notes": ["A Bader charge is not an oxidation state: in a salt it's usually smaller, and in an alloy it also counts how the atoms share the space.", "Our own script averages the atoms' charges, and gives any maximum of the density on a bond between two like atoms of a non-metal or metalloid to those atoms.", "The values leave out spin–orbit coupling.", "The remaining notes are on the crystal's structure and ground state.", "r²SCAN binds trivalent Yb too weakly, by about 0.6 eV for each Yb atom beyond its usual error, and divalent YbCl₂ by 0.4, in our tests against measurement.", "r²SCAN puts ytterbium's filled 4f states too high, so the real gap may be much wider than r²SCAN's.", "The ground state's two gaps alone don't show whether spin–orbit coupling has inverted the bands.", "With spin–orbit coupling a gap in r²SCAN+rVV10 is usually too narrow, unless the bands are inverted, so it needn't be nearer the real one than the gap without."], "values": {"mean_charges_e": {"Rb": 0.72, "Yb": 1.28, "Mg": 1.46, "Sb": -2.09}, "mean_basin_volumes_Å3": {"Rb": 32.7, "Yb": 19.9, "Mg": 9.3, "Sb": 61.4}}, "structure": {"cell": {"a": 5.053, "c": 8.525}, "sites": [["Rb", "2g", 0, 0.5, 0.3593], ["Yb", "1a", 0, 0, 0], ["Mg", "1b", 0.5, 0.5, 0], ["Sb", "2g", 0, 0.5, 0.8039]], "relaxed_in": "r²SCAN+rVV10", "starting_structure": "a calculated one from the Open Quantum Materials Database"}, "ground_state": {"method": "r²SCAN+rVV10", "program": "our DFT code", "energy_above_hull_meV_per_atom": 0, "magnetic_order": "none"}, "run_times": {"this_property": ["Our DFT code, r²SCAN+rVV10 single point with Bader charges (6 atoms, 192 k-points): 36 s on 4 vCPUs (Intel Xeon)."]}}